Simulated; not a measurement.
{"formula": "CrN2", "space_group": "P6_3/mmc", "property": "band gap", "method": {"name": "HSE06, without phonons or spin–orbit coupling, but for the values that name the coupling", "program": "dft", "known_error": "In our tests on eight compounds of Cr, Fe, Co or Ni without moments, HSE06's gap was always wider than the measured one, by 0.5 to 2.3 eV, about as much as it lay above plain r²SCAN's."}, "values": {"band_gap_eV": 0.72, "gap_type": "direct", "valence_top_at": "H", "conduction_bottom_at": "H", "least_direct_gap_eV": 0.72, "band_gap_with_spin_orbit_eV": 0.69}, "structure": {"cell": {"a": 2.714, "c": 7.32}, "sites": [["Cr", "2c", "1/3", "2/3", 0.25], ["N", "4e", 0, 0, 0.0912]], "relaxed_in": "r²SCAN", "starting_structure": "a calculated one from the Open Quantum Materials Database"}, "ground_state": {"method": "r²SCAN", "program": "dft", "energy_above_hull_meV_per_atom": 235, "band_gap_eV": 0.75, "magnetic_order": "none"}, "notes_on_the_results": {"notes": ["The gap with spin–orbit coupling is HSE06's, less the 0.03 eV that the coupling takes from the gap in r²SCAN on this structure."]}, "run_times": {"this_property": ["HSE06 single point with band energies (6 atoms, 400 k-points, bands at 3 k-points): 8 s on 16 vCPUs (AMD EPYC).", "HSE06 single point (6 atoms, 400 k-points): 8 s on 16 vCPUs (AMD EPYC).", "r²SCAN+SOC single point with band energies (6 atoms, 400 k-points, with a search for the band edges over many further k-points): 9 s on 4 vCPUs (AMD EPYC).", "Together these used 4.9 vCPU-minutes.", "Of these, the runs added for a study of the band edges with spin–orbit coupling (methods run: r²SCAN+SOC) used 36 vCPU-seconds.", "A calculation may also rest on runs that weren't added for it."]}}